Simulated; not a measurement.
{"material": "amorphous Hf₅₀Al₂₄La₁₇Sr₉ oxynitride with 20% N", "family": "amorphous high-κ oxides", "design": {"base": "Hf", "second": "Al", "second_percent": 24, "third": "La", "third_percent": 17, "fourth": "Sr", "fourth_percent": 9, "nitrogen": 20}, "nominal_atomic_percent": {"Al": 9.41, "Hf": 19.61, "La": 6.67, "N": 12.16, "O": 48.63, "Sr": 3.53}, "method": "One cell of this glass, which learned potentials quenched from the melt and DFT then relaxed. One cell's values scatter about the glass's. Springs kept the hot anions from pairing. So fast a quench leaves more disorder than a real glass has, and the composition may really crystallise or unmix. VASP then calculated the cells in r²SCAN+rVV10 at one k-point, without spin. A cell counts as relaxed if no force is over 0.15 eV/Å. A learned potential proposes how the ions follow a strain or a field, and directions in which it slides are pinned. That can leave one cell's modulus a fifth too high. The moduli are Voigt's averages, an upper bound. Neighbours are counted within 1.32 times the cation's usual distance to its three nearest anions, and their means are over the cations. The mean bond length averages each kind of bond's median. The formation energy is from the elements' crystals and molecules, whose runs had their own cutoff and k-meshes, with no correction. The electrons' responses are plain r²SCAN's. The spectrum is of independent electrons on a finer mesh, with the empty bands raised by HSE06's shift. Tauc's line is fitted where α is 30,000 to 200,000 per cm, and no gap is given where it ends well below the cells' lowest transitions. The index is at 633 nm, from ε∞ in a finite field, with that spectrum's dispersion.", "check_against_measurements": {"summary": "Against measurements on dense films and bulk glasses of oxides and oxynitrides, this method's mean error, and its root-mean-square error in a change, were: density 1% low and 5% (45 cases); Young's modulus 18% low and 21% (29 cases); index 1% high and 3% (34 cases); dielectric constant κ 3% low and 37% (76 cases); Tauc gap 13% low and 23% (31 cases, and 1 with no value). Over amorphous materials of all sorts, they were 1% high and 2% for 50 bond lengths, and 1% high and 13% for 53 coordination numbers. No formation energy or thermal conductivity was compared.", "properties": {"density": {"bar": "met", "least_change_taken_as_resolved": "12%"}, "Young's modulus": {"bar": "missed, with an error in a change of 21% (23% among films), against a bar of 11% and 64% for predicting no change", "least_change_taken_as_resolved": "26%"}, "refractive index": {"bar": "missed, with an error in a change of 4.1% among films, against a bar of 3.5% and 19% for predicting no change", "least_change_taken_as_resolved": "7%"}, "dielectric constant κ": {"bar": "missed, with an error in a change of 37% (45% among films), against a bar of 15% and 90% for predicting no change", "least_change_taken_as_resolved": "57%"}, "Tauc gap": {"bar": "missed, with an error in a change of 23%, against a bar of 9% and 39% for predicting no change", "least_change_taken_as_resolved": "26%"}, "mean bond length": {"bar": "missed, with an error in a change of 2.7% among films, against a bar of 2% and 22% for predicting no change", "least_change_taken_as_resolved": "4%"}, "mean coordination number": {"bar": "missed, with an error in a change of 13% (15% among films), against a bar of 10% and 69% for predicting no change", "least_change_taken_as_resolved": "17%"}}}, "atoms_in_the_cell": {"Al": 9, "Hf": 19, "La": 7, "N": 12, "O": 48, "Sr": 4}, "density_g_per_cm3": 6.901, "youngs_modulus_gpa": 100.336, "mean_coordination": 5.641, "mean_bond_length_angstrom": 2.208, "formation_energy_ev_per_atom": -3.115, "static_dielectric_constant": 16.512, "refractive_index": 2.057, "tauc_gap_ev": 4.045, "bulk_modulus_gpa": 75.86, "shear_modulus_gpa": 39.207, "electronic_dielectric_constant": 4.066, "hse06_gap_between_levels_at_gamma_ev": 3.645, "failures": [], "structure_from_the_learned_potential": {"cubic_cell_side_angstrom": 11.236, "positions_angstrom": {"Al": [[3.835, 6.021, 1.632], [9.194, 1.407, 0.999], [9.141, 4.229, 10.499], [2.298, 10.73, 4.745], [6.968, 0.247, 6.792], [3.371, 10.478, 10.042], [9.636, 7.409, 6.952], [5.679, 9.468, 4.89], [5.341, 6.514, 4.655]], "Hf": [[10.359, 5.155, 4.504], [1.51, 8.427, 0.034], [9.719, 2.502, 6.034], [6.213, 0.2, 10.211], [0.981, 8.945, 8.189], [1.255, 0.715, 7.184], [0.584, 7.456, 2.785], [4.108, 10.699, 7.083], [4.48, 0.991, 4.347], [9.847, 6.952, 10.487], [6.144, 3.203, 5.337], [8.643, 9.874, 0.52], [8.386, 8.093, 3.961], [2.772, 7.909, 5.692], [7.7, 0.688, 3.869], [10.688, 10.024, 5.33], [6.535, 5.545, 10.927], [7.487, 2.494, 8.466], [1.399, 0.018, 2.019]], "La": [[0.497, 4.773, 7.867], [7.21, 5.621, 7.207], [3.739, 2.771, 8.401], [3.794, 6.823, 8.679], [7.272, 8.829, 8.642], [0.645, 1.351, 10.324], [4.282, 2.419, 0.916]], "N": [[6.434, 5.092, 4.946], [3.871, 9.692, 5.164], [2.68, 8.821, 9.578], [1.499, 9.749, 6.281], [2.832, 0.843, 5.92], [4.5, 6.982, 6.285], [7.492, 0.364, 8.533], [6.009, 10.824, 3.73], [7.798, 1.535, 5.759], [8.467, 5.74, 0.255], [3.082, 0.463, 3.03], [9.271, 3.262, 7.791]], "O": [[9.161, 8.833, 10.186], [8.93, 6.273, 3.509], [10.539, 8.318, 4.087], [2.771, 4.817, 8.492], [8.171, 7.62, 6.031], [5.649, 2.092, 9.822], [6.162, 2.191, 3.527], [1.796, 7.218, 7.329], [10.879, 7.673, 0.91], [1.768, 6.94, 4.32], [10.225, 11.183, 0.819], [8.067, 8.934, 2.125], [9.014, 6.827, 8.49], [7.557, 4.119, 9.672], [4.486, 11.147, 0.062], [5.968, 4.041, 0.815], [2.722, 2.661, 10.522], [0.383, 7.633, 9.681], [1.569, 9.064, 2.064], [10.324, 8.971, 7.117], [3.246, 4.35, 1.79], [0.308, 5.348, 2.869], [0.438, 10.841, 8.728], [8.805, 1.793, 2.622], [7.724, 0.546, 0.396], [0.673, 10.82, 3.911], [10.718, 0.699, 6.146], [6.108, 3.491, 7.395], [4.235, 6.407, 3.294], [1.13, 2.453, 8.132], [6.796, 9.511, 10.878], [5.1, 6.716, 0.591], [10.53, 6.128, 6.236], [0.214, 3.72, 5.542], [1.855, 10.627, 0.04], [5.314, 0.958, 6.577], [6.335, 9.834, 6.52], [10.695, 5.011, 10.065], [9.679, 2.71, 11.188], [2.952, 0.356, 8.624], [8.801, 10.226, 4.575], [0.999, 1.832, 1.358], [8.96, 3.79, 4.667], [6.287, 8.002, 4.1], [6.175, 6.606, 9.119], [4.221, 2.991, 5.018], [2.309, 6.788, 0.934], [5.029, 10.167, 8.904]], "Sr": [[1.095, 4.322, 0.744], [7.655, 4.262, 2.606], [5.44, 9.116, 1.702], [2.571, 4.495, 4.159]]}}, "structure_relaxed_by_dft": {"cubic_cell_side_angstrom": 11.235, "positions_angstrom": {"Al": [[3.85, 6.017, 1.638], [9.194, 1.38, 0.991], [9.146, 4.219, 10.549], [2.276, 10.77, 4.75], [6.975, 0.242, 6.781], [3.372, 10.482, 10.039], [9.65, 7.441, 6.937], [5.656, 9.457, 4.88], [5.348, 6.504, 4.702]], "Hf": [[10.37, 5.158, 4.482], [1.526, 8.434, 0.04], [9.713, 2.513, 6.005], [6.222, 0.156, 10.21], [0.975, 8.945, 8.204], [1.243, 0.713, 7.183], [0.559, 7.472, 2.769], [4.13, 10.694, 7.085], [4.468, 0.986, 4.344], [9.874, 6.942, 10.487], [6.1, 3.193, 5.38], [8.654, 9.842, 0.527], [8.37, 8.115, 3.992], [2.731, 7.949, 5.668], [7.68, 0.699, 3.853], [10.668, 10.038, 5.335], [6.556, 5.543, 10.917], [7.468, 2.467, 8.494], [1.38, 0.029, 2.022]], "La": [[0.501, 4.802, 7.863], [7.417, 5.501, 7.239], [3.726, 2.743, 8.367], [3.827, 6.813, 8.628], [7.305, 8.803, 8.607], [0.644, 1.35, 10.323], [4.282, 2.403, 0.906]], "N": [[6.451, 5.082, 5.008], [3.86, 9.737, 5.141], [2.684, 8.824, 9.563], [1.477, 9.777, 6.285], [2.833, 0.87, 5.94], [4.446, 7.041, 6.267], [7.511, 0.326, 8.533], [6.003, 10.817, 3.723], [7.785, 1.544, 5.754], [8.483, 5.729, 0.287], [3.063, 0.5, 3.031], [9.168, 3.37, 7.699]], "O": [[9.173, 8.816, 10.175], [8.933, 6.296, 3.532], [10.531, 8.342, 4.091], [2.793, 4.813, 8.454], [8.156, 7.656, 6.073], [5.672, 2.062, 9.823], [6.154, 2.191, 3.546], [1.772, 7.236, 7.306], [10.873, 7.697, 0.902], [1.775, 6.953, 4.282], [10.233, 11.157, 0.846], [8.059, 8.931, 2.145], [9.09, 6.829, 8.491], [7.578, 4.085, 9.709], [4.492, 11.124, 0.067], [5.956, 4.043, 0.803], [2.733, 2.637, 10.508], [0.412, 7.604, 9.683], [1.547, 9.089, 2.065], [10.321, 9.0, 7.126], [3.244, 4.347, 1.773], [0.304, 5.361, 2.841], [0.442, 10.839, 8.741], [8.794, 1.799, 2.601], [7.732, 0.51, 0.395], [0.667, 10.834, 3.916], [10.705, 0.711, 6.143], [6.083, 3.488, 7.437], [4.283, 6.35, 3.304], [1.076, 2.459, 8.138], [6.812, 9.479, 10.872], [5.104, 6.707, 0.576], [10.488, 6.13, 6.219], [0.224, 3.74, 5.557], [1.862, 10.637, 0.037], [5.318, 0.973, 6.594], [6.29, 9.841, 6.516], [10.69, 4.982, 10.07], [9.68, 2.658, 11.139], [2.955, 0.352, 8.615], [8.776, 10.236, 4.6], [0.986, 1.849, 1.361], [8.996, 3.769, 4.6], [6.279, 7.989, 4.121], [6.227, 6.563, 9.077], [4.186, 3.0, 5.04], [2.329, 6.819, 0.975], [5.023, 10.147, 8.905]], "Sr": [[1.094, 4.308, 0.748], [7.61, 4.298, 2.641], [5.433, 9.106, 1.696], [2.567, 4.495, 4.15]]}}, "run_times": ["melt and quench on the learned potential PET-MAD-S 1.6 (with VASP's single points, to correct its pressure), 6 runs (97 to 100 atoms): 7,253 to 10,261 s each on 4 vCPUs (AMD EPYC).", "r²SCAN+rVV10 relaxation in VASP, 6 runs (97 to 100 atoms): 566 to 2,957 s each on 16 vCPUs (AMD EPYC, Intel Xeon).", "r²SCAN response to a field in VASP, 4 runs (99 to 100 atoms): 1,991 to 3,968 s each on 16 vCPUs (AMD EPYC, Intel Xeon).", "r²SCAN+rVV10 force constants in VASP, 4 runs (99 to 100 atoms): 1,004 to 2,205 s each on 16 vCPUs (AMD EPYC).", "r²SCAN+rVV10 elastic constants in VASP, 6 runs (97 to 100 atoms): 1,535 to 2,533 s each on 16 vCPUs (AMD EPYC, Intel Xeon).", "HSE06 levels in VASP, 4 runs (99 to 100 atoms): 190 to 528 s each on 16 vCPUs (AMD EPYC, Intel Xeon).", "r²SCAN optical spectrum in VASP, 4 runs (99 to 100 atoms): 684 to 1,411 s each on 16 vCPUs (AMD EPYC, Intel Xeon)."]}